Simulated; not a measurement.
{"formula": "BN", "space_group": "P6_3/mmc", "property": "a dopant's or impurity's charge states, levels and formation energy", "of": {"defect": "interstitial Ti"}, "series": ["Guests between the atoms in BN (P6_3/mmc)", "Ti between the atoms in different crystals"], "results": {"r²SCAN+rVV10": {"method": {"name": "r²SCAN+rVV10 supercell at one k-point, searched from several starting structures in PBEsol, corrected for its size, and set against HSE06's band edges, with the energies of the states that are stable or nearly so from a larger supercell of 200 atoms", "program": "VASP 6.6.1 for the supercells and the alignment of the band edges, and our DFT code for the host's permittivities, gap in HSE06 and competing phases, with our own scripts for the search, the relaxations and the size correction", "known_error": "As it's run here, against 10 measured levels of interstitials (all in Si or Ge), this method was 0.08 eV off on average, or 7% of the gap (18% at worst), where guessing mid-gap is 27% off. Any that it didn't find in the gap (2) count as at its edge. That passed our mark. The tests of the method as it's run here weren't blind: the calculation, and our rules for which values count, were refined after results on those cases had been seen, though nothing was fitted to them. Formation energies were checked only for 8 interstitial 3d metals in Si, and were 0.43 eV (16%) from measured ones on average, and mostly too low.", "formation_energies": "They are VASP's, all lowered by 0.09 eV, which is our DFT code's difference from it on single points at a charge of +1, each with its own elements. That is because VASP's PAW files here are lighter."}, "values": {"host_band_gap_in_HSE06_eV": 5.51, "stable_charges": [2, 1, 0, -1], "transition_levels": [{"charges": "+2/+1", "above_valence_band_eV": 1.46, "below_conduction_band_eV": 4.05}, {"charges": "+1/0", "above_valence_band_eV": 3.88, "below_conduction_band_eV": 1.63}, {"charges": "0/-1", "above_valence_band_eV": 4.73, "below_conduction_band_eV": 0.79}], "formation_energy_with_fermi_level_at_valence_band_top_eV": {"+3": 0.59, "+2": 0.18, "+1": 1.64, "0": 5.52, "-1": 10.25, "-2": 16.58}, "formation_energy_with_fermi_level_in_mid_gap_eV": 4.4, "growth_for_these_energies": {"favours_the_defect": "most", "chemical_potentials_from_elements_at_0_K_eV": {"Ti": -1.98}, "in_equilibrium_with": ["solid TiB₂ from the Materials Project", "solid TiN from the Materials Project"]}, "unpaired_electrons": {"+2": 2, "+1": 3, "0": 2, "-1": 1}, "capture_of_a_carrier": {"charge_before": 0, "captures": "hole", "zero_phonon_line_eV": 3.88, "relaxation_energy_eV": 0.48, "mean_phonon_energy_meV": 106, "huang_rhys_factor": 4.6, "classical_barrier_to_nonradiative_capture_eV": 5.96, "emission_peak_if_radiative_eV": 3.4, "emission_width_at_300_K_eV": 0.54}}, "bader_charges": {"method": "Bader's partition of r²SCAN+rVV10's density in our DFT code, on VASP's structures and spins, in units of e. They are usually much smaller than formal charges.", "by_the_cell's_charge": {"+2": {"guest": 1.57, "nearest_neighbours": [{"element": "B", "count": 6, "mean_charge": 2.27, "in_the_perfect_crystal": 2.31}, {"element": "N", "count": 6, "mean_charge": -2.3, "in_the_perfect_crystal": -2.31}]}, "+1": {"guest": 1.18, "nearest_neighbours": [{"element": "B", "count": 6, "mean_charge": 2.25, "in_the_perfect_crystal": 2.31}, {"element": "N", "count": 6, "mean_charge": -2.33, "in_the_perfect_crystal": -2.31}]}, "0": {"guest": 1.05, "nearest_neighbours": [{"element": "B", "count": 6, "mean_charge": 2.18, "in_the_perfect_crystal": 2.31}, {"element": "N", "count": 6, "mean_charge": -2.34, "in_the_perfect_crystal": -2.31}]}, "−1": {"guest": 0.94, "nearest_neighbours": [{"element": "B", "count": 6, "mean_charge": 2.1, "in_the_perfect_crystal": 2.31}, {"element": "N", "count": 6, "mean_charge": -2.35, "in_the_perfect_crystal": -2.31}]}}}, "second_code": {"method": "Our DFT code repeated the stable states in r²SCAN+rVV10 as single points on VASP's structures and spins, with its own PAW files and its own energies of the elements. It then searched each for a lower electronic state, with the spin free and the atoms held. The structures, the band edges, any change in a larger supercell and any hydrogen-like estimate are taken from the first calculation, so those aren't checked.", "levels_above_valence_band": {"(+2/+1)": {"VASP_eV": 1.46, "dft_eV": 1.5, "difference_as_percent_of_the_gap": 0.6}, "(+1/0)": {"VASP_eV": 3.88, "dft_eV": 3.86, "difference_as_percent_of_the_gap": -0.3}, "(0/−1)": {"VASP_eV": 4.73, "dft_eV": 4.7, "difference_as_percent_of_the_gap": -0.6}}, "formation_energy_from_the_elements_in_mid_gap": {"VASP_eV": 2.51, "dft_eV": 2.42, "difference_as_percent": -3.7}, "search_by_charge": {"+2": "It found no state more than 0.05 eV lower.", "+1": "It found no state more than 0.05 eV lower.", "0": "It found no state more than 0.05 eV lower.", "−1": "It found no state more than 0.05 eV lower."}}}, "HSE06": {"method": {"name": "HSE06 supercell at one k-point, with the atoms relaxed from where r²SCAN+rVV10 left them after a search in PBEsol, and corrected for its size, with r²SCAN+rVV10's changes of energy in a larger supercell of 200 atoms", "program": "Our DFT code, after the semilocal runs in VASP 6.6.1, with our own scripts for the search, the relaxations and the size correction", "known_error": "As it's run here, against 9 measured levels of interstitials (all in Si or Ge), this method was 0.13 eV off on average, or 12% of the gap (28% at worst), where guessing mid-gap is 26% off. Any that it didn't find in the gap (2) count as at its edge. That missed our pass mark, since it lacked over a fifth of the levels. It gave no value for 1 more. The tests of the method as it's run here weren't blind: the calculation, and our rules for which values count, were refined after results on those cases had been seen, though nothing was fitted to them."}, "values": {"host_band_gap_eV": 5.51, "stable_charges": [2, 1, 0, -1], "transition_levels": [{"charges": "+2/+1", "above_valence_band_eV": 1.62, "below_conduction_band_eV": 3.9}, {"charges": "+1/0", "above_valence_band_eV": 3.95, "below_conduction_band_eV": 1.56}, {"charges": "0/-1", "above_valence_band_eV": 4.8, "below_conduction_band_eV": 0.71}], "capture_of_a_carrier": {"charge_before": 2, "captures": "electron", "zero_phonon_line_eV": 3.9, "relaxation_energy_eV": 0.3, "mean_phonon_energy_meV": 133, "huang_rhys_factor": 2.3, "classical_barrier_to_nonradiative_capture_eV": 10.7, "emission_peak_if_radiative_eV": 3.6, "emission_width_at_300_K_eV": 0.47}}}, "DD-RSH-CAM": {"method": {"name": "DD-RSH-CAM supercell at one k-point, with the atoms relaxed from where r²SCAN+rVV10 left them after a search in PBEsol, and corrected for its size, with r²SCAN+rVV10's changes of energy in a larger supercell of 200 atoms", "program": "Our DFT code, after the semilocal runs in VASP 6.6.1, with our own scripts for the search, the relaxations and the size correction", "known_error": "As it's run here, against 9 measured levels of interstitials (all in Si or Ge), this method was 0.23 eV off on average, or 20% of the gap (54% at worst), and mostly too high, where guessing mid-gap is 26% off. Any that it didn't find in the gap (2) count as at its edge. That missed our pass mark, since it lacked over a fifth of the levels. It gave no value for 1 more. The tests of the method as it's run here weren't blind: the calculation, and our rules for which values count, were refined after results on those cases had been seen, though nothing was fitted to them."}, "values": {"host_band_gap_eV": 6.73, "stable_charges": [2, 1, 0, -1], "transition_levels": [{"charges": "+2/+1", "above_valence_band_eV": 2.54, "below_conduction_band_eV": 4.19}, {"charges": "+1/0", "above_valence_band_eV": 4.94, "below_conduction_band_eV": 1.79}, {"charges": "0/-1", "above_valence_band_eV": 5.75, "below_conduction_band_eV": 0.98}], "capture_of_a_carrier": {"charge_before": 2, "captures": "electron", "zero_phonon_line_eV": 4.19, "relaxation_energy_eV": 0.38, "mean_phonon_energy_meV": 127, "huang_rhys_factor": 3.0, "classical_barrier_to_nonradiative_capture_eV": 9.49, "emission_peak_if_radiative_eV": 3.8, "emission_width_at_300_K_eV": 0.52}}}}, "agreement": "The functionals r²SCAN+rVV10, HSE06 and DD-RSH-CAM agree that this defect can turn positive (a donor level) or negative (an acceptor level), and that it is stable at a charge of +2, +1, 0 and −1. A level counts here however deep it is, and needn't dope the crystal. Of the levels that can be compared, (+2/+1) differs most: r²SCAN+rVV10, HSE06 and DD-RSH-CAM put it 26%, 29% and 38% of the way up their gaps, and differ by 12% of the gap. These results aren't independent: the hybrids start from r²SCAN+rVV10's structures and spins, or from each other's, and try no other charge, and r²SCAN+rVV10 takes HSE06's band edges.", "formation_energy_from_the_elements_in_mid_gap": {"about": "The guest comes from its element at 0 K, and any atom that it replaces returns to its own, so no compound limits their chemical potentials. The Fermi level is in the middle of HSE06's gap, and each method has its own lowest charge there. The elements have r²SCAN's structures and magnetic orders in each method, but for weak moments and moves worth under 0.05 eV, and any change that r²SCAN found in a larger supercell is added in each. Unless it's noted otherwise, the r²SCAN and rev-vdW-DF2 values are VASP's, shifted by our DFT code's difference from it on single points in r²SCAN. The HSE06 value comes from the same code and supercells as its levels, with no dispersion forces. The rev-vdW-DF2 value comes from single points in VASP on r²SCAN's structures and spins, at each charge within 0.5 eV of the lowest in r²SCAN. HSE06's and rev-vdW-DF2's formation energies haven't been checked against measurements. HSE06's value rests on elemental Ti, and a hybrid is poorly suited to a metal with partly filled d bands.", "r²SCAN+rVV10": {"program": "VASP, shifted towards our DFT code", "charge": 1, "energy_eV": 2.42}, "HSE06": {"program": "our DFT code", "charge": 1, "energy_eV": 2.33, "by_charge_with_fermi_level_at_valence_band_top_eV": {"+2": -2.04, "+1": -0.42, "0": 3.53, "−1": 8.33}}, "rev-vdW-DF2": {"program": "VASP, shifted towards our DFT code", "charge": 1, "energy_eV": 2.72}, "agreement": {"on_the_sign": "they agree", "spread_eV": 0.39, "spread_as_percent_of_the_mean_size": 16}}, "explaining_quantities": {"about": "These are for the first supercell, and the charges that came out stable, except those whose energy is only an estimate. Each functional relaxes from the last one's structure, and stops once it's predicted to gain under 8 meV more (16 in r²SCAN, after its first step), so distances may be a few hundredths of an Å off its own minimum, or still the last one's. One k-point can split bonds that should be equal, by as much as 6% for a soft centre in a narrow gap, and so a splitting of that size doesn't show a real distortion. A guest's move off its site may be false too. Orbitals are Kohn–Sham ones at the supercell's one k-point, which misses the band edges, and count from that functional's own valence-band top with no correction for the cell's charge, so they aren't transition levels. The nearest atoms needn't all be bonded.", "host_band_edges_on_r²SCAN+rVV10's_structure_with_the_mean_potentials_aligned": {"r²SCAN+rVV10": {"valence_band_top_eV": 0.0, "conduction_band_bottom_eV": 4.76}, "HSE06": {"valence_band_top_eV": -0.55, "conduction_band_bottom_eV": 4.96}}, "host_static_permittivity_in_r²SCAN_principal_values": [3.2, 6.3, 6.3], "r²SCAN+rVV10": {"moments_and_shares": "within VASP's atomic spheres", "by_charge": {"+2": {"nearest_atoms_Å": {"N": [2.29, 2.29, 2.29, 2.29, 2.3, 2.3], "B": [2.41, 2.41, 2.41, 2.41, 2.41, 2.41]}, "largest_move_of_a_host_atom_Å": 0.27, "the_cell's_moment_μB": 2, "moment_on_the_guest_μB": 1.5, "highest_filled_orbital": {"eV": 0.91, "percent_on_the_guest": 83}, "lowest_empty_orbital": {"eV": 1.68, "percent_on_the_guest": 94}}, "+1": {"nearest_atoms_Å": {"N": [2.33, 2.33, 2.34, 2.34, 2.34, 2.34], "B": [2.4, 2.4, 2.4, 2.4, 2.4, 2.4]}, "largest_move_of_a_host_atom_Å": 0.27, "the_cell's_moment_μB": 3, "moment_on_the_guest_μB": 1.98, "highest_filled_orbital": {"eV": 2.3, "percent_on_the_guest": 94}, "lowest_empty_orbital": {"eV": 3.9, "percent_on_the_guest": 51}}, "0": {"nearest_atoms_Å": {"B": [2.28, 2.28, 2.36, 2.37, 2.37, 2.38], "N": [2.33, 2.33, 2.33, 2.33, 2.33, 2.33]}, "largest_move_of_a_host_atom_Å": 0.23, "the_cell's_moment_μB": 2, "moment_on_the_guest_μB": 1.35, "highest_filled_orbital": {"eV": 3.36, "percent_on_the_guest": 56}, "lowest_empty_orbital": {"eV": 4.13, "percent_on_the_guest": 51}}, "-1": {"nearest_atoms_Å": {"B": [2.28, 2.28, 2.28, 2.28, 2.29, 2.29], "N": [2.33, 2.33, 2.33, 2.33, 2.33, 2.33]}, "largest_move_of_a_host_atom_Å": 0.2, "the_cell's_moment_μB": 1, "moment_on_the_guest_μB": 0.74, "highest_filled_orbital": {"eV": 3.83, "percent_on_the_guest": 88}, "lowest_empty_orbital": {"eV": 4.98, "percent_on_the_guest": 44}}}}, "HSE06": {"moments_and_shares": "Hirshfeld's and Voronoi's, in our DFT code", "by_charge": {"+2": {"nearest_atoms_Å": {"N": [2.27, 2.27, 2.27, 2.27, 2.28, 2.28], "B": [2.39, 2.39, 2.39, 2.39, 2.39, 2.39]}, "largest_move_of_a_host_atom_Å": 0.25, "the_cell's_moment_μB": 2, "moment_on_the_guest_μB": 1.51, "highest_filled_orbital": {"eV": 0.63, "percent_on_the_guest": 69}, "lowest_empty_orbital": {"eV": 3.15, "percent_on_the_guest": 72}}, "+1": {"nearest_atoms_Å": {"N": [2.3, 2.3, 2.31, 2.31, 2.31, 2.31], "B": [2.37, 2.37, 2.37, 2.37, 2.37, 2.37]}, "largest_move_of_a_host_atom_Å": 0.23, "the_cell's_moment_μB": 3, "moment_on_the_guest_μB": 2.02, "highest_filled_orbital": {"eV": 2.2, "percent_on_the_guest": 74}, "lowest_empty_orbital": {"eV": 4.79, "percent_on_the_guest": 26}}, "0": {"nearest_atoms_Å": {"B": [2.25, 2.25, 2.34, 2.34, 2.34, 2.35], "N": [2.29, 2.3, 2.3, 2.3, 2.3, 2.3]}, "largest_move_of_a_host_atom_Å": 0.2, "the_cell's_moment_μB": 2, "moment_on_the_guest_μB": 1.35, "highest_filled_orbital": {"eV": 3.65, "percent_on_the_guest": 37}, "lowest_empty_orbital": {"eV": 5.07, "percent_on_the_guest": 25}}, "-1": {"nearest_atoms_Å": {"B": [2.25, 2.26, 2.26, 2.26, 2.26, 2.26], "N": [2.29, 2.29, 2.3, 2.3, 2.29, 2.3]}, "largest_move_of_a_host_atom_Å": 0.15, "the_cell's_moment_μB": 1, "moment_on_the_guest_μB": 0.76, "highest_filled_orbital": {"eV": 3.96, "percent_on_the_guest": 35}, "lowest_empty_orbital": {"eV": 5.87, "percent_on_the_guest": 6}}}}, "DD-RSH-CAM": {"moments_and_shares": "Hirshfeld's and Voronoi's, in our DFT code", "by_charge": {"+2": {"nearest_atoms_Å": {"N": [2.29, 2.29, 2.29, 2.29, 2.3, 2.3], "B": [2.41, 2.41, 2.42, 2.42, 2.44, 2.44]}, "largest_move_of_a_host_atom_Å": 0.3, "the_cell's_moment_μB": 2, "moment_on_the_guest_μB": 1.65, "highest_filled_orbital": {"eV": 0.16, "percent_on_the_guest": 77}, "lowest_empty_orbital": {"eV": 4.74, "percent_on_the_guest": 50}}, "+1": {"nearest_atoms_Å": {"N": [2.3, 2.3, 2.3, 2.3, 2.3, 2.3], "B": [2.36, 2.37, 2.37, 2.37, 2.37, 2.37]}, "largest_move_of_a_host_atom_Å": 0.22, "the_cell's_moment_μB": 3, "moment_on_the_guest_μB": 2.06, "highest_filled_orbital": {"eV": 2.28, "percent_on_the_guest": 61}, "lowest_empty_orbital": {"eV": 6.16, "percent_on_the_guest": 20}}, "0": {"nearest_atoms_Å": {"B": [2.25, 2.25, 2.34, 2.34, 2.34, 2.35], "N": [2.29, 2.29, 2.3, 2.3, 2.3, 2.3]}, "largest_move_of_a_host_atom_Å": 0.19, "the_cell's_moment_μB": 2, "moment_on_the_guest_μB": 1.43, "highest_filled_orbital": {"eV": 4.13, "percent_on_the_guest": 34}, "lowest_empty_orbital": {"eV": 6.42, "percent_on_the_guest": 20}}, "-1": {"nearest_atoms_Å": {"B": [2.25, 2.25, 2.25, 2.25, 2.25, 2.25], "N": [2.28, 2.28, 2.28, 2.28, 2.28, 2.28]}, "largest_move_of_a_host_atom_Å": 0.13, "the_cell's_moment_μB": 1, "moment_on_the_guest_μB": 0.83, "highest_filled_orbital": {"eV": 4.4, "percent_on_the_guest": 33}, "lowest_empty_orbital": {"eV": 7.12, "percent_on_the_guest": 4}}}}}, "structure": {"host": {"relaxed_in": "r²SCAN+rVV10", "relaxed_by": "our DFT code", "cell": {"a": 2.501, "c": 6.529}, "sites": [["B", "2c", "1/3", "2/3", 0.25], ["N", "2d", "1/3", "2/3", 0.75]], "starting_structure": "a measured one from the Crystallography Open Database"}, "defect_in_r²SCAN+rVV10": {"supercell_vectors_Å": [[3.751, -6.497, 6.529], [-7.502, 0.0, 6.529], [-5.001, -8.662, 0.0]], "the_16_nearest_atoms_from_the_guest_by_charge_Å": {"+2": [["N", 0.0, 1.44, -1.78], ["N", 0.0, -1.44, 1.78], ["N", 1.25, -0.72, -1.79], ["N", -1.24, 0.72, 1.79], ["N", 1.25, 0.72, 1.79], ["N", -1.24, -0.72, -1.79], ["B", -1.29, -0.74, 1.9], ["B", 1.29, 0.74, -1.89], ["B", 1.29, -0.74, 1.89], ["B", -1.29, 0.74, -1.9], ["B", 0.0, 1.49, 1.9], ["B", 0.0, -1.49, -1.9], ["B", -2.52, 1.46, 1.7], ["B", 2.52, -1.46, -1.69], ["B", 0.0, 2.91, -1.7], ["B", 0.0, -2.92, 1.7]], "+1": [["N", -1.25, 0.72, 1.84], ["N", 1.25, -0.72, -1.84], ["N", 0.0, 1.44, -1.84], ["N", 0.0, -1.44, 1.84], ["N", -1.25, -0.72, -1.84], ["N", 1.25, 0.72, 1.84], ["B", 1.28, 0.74, -1.89], ["B", -1.28, -0.74, 1.89], ["B", -1.28, 0.74, -1.89], ["B", 1.28, -0.74, 1.89], ["B", 0.0, -1.48, -1.9], ["B", 0.0, 1.48, 1.9], ["B", -2.51, 1.45, 1.71], ["B", 2.51, -1.45, -1.71], ["B", 0.0, 2.9, -1.72], ["B", 0.0, -2.9, 1.72]], "0": [["B", 0.0, 1.47, 1.74], ["B", 0.0, -1.47, -1.74], ["N", 0.0, 1.44, -1.82], ["N", 0.01, -1.44, 1.82], ["N", -1.25, -0.71, -1.83], ["N", -1.25, 0.72, 1.83], ["N", 1.26, 0.71, 1.83], ["N", 1.26, -0.72, -1.83], ["B", -1.27, -0.73, 1.85], ["B", 1.28, 0.73, -1.85], ["B", -1.28, 0.73, -1.86], ["B", 1.29, -0.73, 1.86], ["B", 0.0, -2.89, 1.69], ["B", 0.0, 2.89, -1.69], ["B", -2.5, 1.45, 1.71], ["B", -2.51, -1.44, -1.71]], "-1": [["B", -1.27, 0.73, -1.75], ["B", -1.27, -0.73, 1.75], ["B", 1.27, -0.73, 1.75], ["B", 1.27, 0.73, -1.75], ["B", 0.0, 1.47, 1.75], ["B", 0.0, -1.47, -1.75], ["N", -1.25, 0.72, 1.83], ["N", 1.25, -0.72, -1.83], ["N", -1.25, -0.72, -1.83], ["N", 1.26, 0.72, 1.83], ["N", 0.0, 1.45, -1.83], ["N", 0.0, -1.45, 1.83], ["B", -2.5, 1.44, 1.69], ["B", -2.5, -1.44, -1.69], ["B", 0.0, -2.89, 1.69], ["B", 0.0, 2.89, -1.69]]}}}, "notes": {"on all the methods": ["Charges from +4 to −2 were calculated, in a supercell of 96 atoms whose images lie 9.9 Å apart. There, at one mean-value k-point, away from Γ, VASP relaxed 58 defect structures with PBEsol, and then, with r²SCAN+rVV10, the best at each charge that the defect held. A relaxation stops, often at its first step in the second functional, once it is predicted to gain under 4 meV more in the first or 8 meV in the second (16 after its first step), and that gain is counted. One that runs out of steps may have up to 50 meV left. The size correction (after Kumagai and Oba) uses a static permittivity of 3.2 to 6.3 by axis. Of the structures in PBEsol, 44 began from random places, at charges of +3, +2, +1, 0 and −1. Where PBEsol left other forms near the best there, the lowest few were relaxed in r²SCAN+rVV10 too. That stage found no clearly lower state that is counted.", "Only its likeliest places and some random ones were calculated, so a lower one may have been missed.", "A guest that takes a host atom's site, and leaves that atom between the others, can count as this defect too, but the search often misses such forms. The values aren't compared with those of the two as separate defects, which may cost less.", "Only the nearest neighbours are listed, so longer bonds may be left out.", "Every value leaves out spin–orbit coupling, which in r²SCAN+rVV10 hardly changes the host's gap.", "The host was relaxed with its symmetry kept. On a coarser k-mesh that both codes took, VASP's gap with the supercell's PAW files differs from our DFT code's in HSE06 by −0.008 eV (−0.1%), and in DD-RSH-CAM by −0.008 eV (−0.1%).", "DD-RSH-CAM's share of exact exchange comes from the electronic permittivity in r²SCAN, and wasn't made self-consistent. Fitted to the screening in the random-phase approximation on r²SCAN's bands, its inverse range is 1.42 Å⁻¹.", "The search can still miss a lower structure. In 91 settled defects of a random sample, twelve further random starting structures at each charge that they held lowered the least energy at some Fermi level by over 0.1 eV in 11, in r²SCAN's first supercell. The median of those falls was 0.4 eV (17% of the gap), and the largest 1.9 eV. Counting unstable charges too, 27 of 424 states fell by over 0.1 eV. This record's values include no such further random structures.", "To scale any error here, 0.1 eV is 1.8% of this crystal's gap in HSE06. The tests and other runs of ours that the methods' notes cite mostly used earlier builds of the programs."], "on r²SCAN+rVV10": ["Aligned by the mean electrostatic potential, HSE06's valence-band top lies 0.55 eV below r²SCAN+rVV10's, and its conduction-band bottom 0.21 eV above r²SCAN+rVV10's, whose gap is 4.76 eV with the supercell's settings. Unless it is said below, a deep level stays put while those edges move, so its depth changes by that edge's shift.", "With r²SCAN+rVV10, VASP also relaxed the states that are stable or nearly so in a larger supercell, of 200 atoms whose images lie 12.5 Å apart, and corrected them likewise. That changed their energies by −0.01 eV at +2, −0.04 eV at +1, −0.05 eV at 0 and −0.13 eV at −1. The results include those changes, while the structures and the relaxation that follows a capture are the first cell's. Any other charge takes the change of the nearest one that was repeated. Counting from the valence-band top, the first cell alone gave (+2/+1) at 1.49 eV; (+1/0) at 3.90 eV; (0/−1) at 4.81 eV.", "At a charge of +2, with two unpaired electrons and 88% of the atoms' spin on one Ti, it has 6 N at 2.29 Å and 6 B at 2.41 Å. At a charge of +1, with three unpaired electrons and 83% of the atoms' spin on one Ti, it has 6 N at 2.34 Å and 6 B at 2.40 Å. At a charge of 0, with two unpaired electrons and 82% of the atoms' spin on one Ti, it has 6 B at 2.28 to 2.38 Å and 6 N at 2.33 Å. At a charge of −1, with one unpaired electron and 86% of the atoms' spin on one Ti, it has 6 B at 2.28 Å and 6 N at 2.33 Å.", "From its element at 0 K, whatever else that would form, it costs 1.98 eV less.", "At a charge of 0 the defect can capture a hole from the valence-band top, which frees 3.88 eV. The atoms then move, by 1.0 amu^½ Å in mass-weighted distance, and give 0.48 eV to phonons, so the emission peaks at 3.40 eV. Of that relaxation, 0.13 eV is the correction for the cell's size, mostly for the ions' polarisation beyond it. The motion and its forces are only those within the cell. By the forces that set off that motion, the phonons' mean energy is 106 meV, and so the Huang–Rhys factor is 4.6. That makes the band 0.53 eV wide at half its height in the cold, and 0.54 eV at 300 K. The two states' parabolas cross 6.0 eV up, which is the classical barrier to capture without light. Any error in HSE06's gap passes into these energies. Stiff modes rule the phonons' mean energy, so the Huang–Rhys factor is a lower bound. This isn't the light of a transition within Ti's own d or f shells, which wasn't calculated. In our tests of an earlier version of this method in GaN, emission peaks were 0.15 to 0.9 eV too low, or 4 to 26% of its gap.", "Each layer's mean position in its plane was held, since in a supercell one defect can make whole layers slide, as it couldn't in a large crystal. Where Ti has a partly filled d or f shell, its levels are less sure, since r²SCAN misplaces such a shell.", "With the Fermi level at the valence-band top, the formation energy is 2.52 eV at a charge of +4. By these runs that charge is never stable, and in a larger cell the defect may not keep it.", "N₂ is taken as no richer than at 1000 K and 1 bar, and all else is at 0 K.", "The size correction reaches 4.0 eV in the first supercell, so the energy at a charge of +3 and +2 is less sure. HSE06 often makes so wide a gap too narrow, by a few tenths of an eV or, in the widest, by over 2 eV, so levels may lie further from one edge or both than is given, and one just inside the true gap may be missed. The edges' error also passes into the formation energies of charged states, and of those with a shallow or localised carrier.", "The chemical potentials rest on energies at 0 K in r²SCAN+rVV10, by our DFT code, of the elements, the host and any competing phases, each relaxed within its symmetry and searched for lower magnetic states in small cells. Those phases were picked from lists of known and predicted crystals by earlier calculations and learned potentials' estimates, so one may have been missed. Unmeasured cells that seem to be only the host with a little of the guest weren't counted."], "on HSE06": ["Our DFT code then relaxed the perfect cell and eight of the defect's structures in HSE06, on the same lattice but without dispersion forces. The perfect cell's atoms hardly moved. The valence-band top is the perfect cell's highest level, moved by HSE06's step from its k-point to the true top, and the gap of 5.5 eV is HSE06's by our DFT code.", "At each structure's end our DFT code searched for a lower electronic state, with the net spin free. The atoms were held in that search, so it can miss a state that is lower only once they have moved. For the states that count it found none more than 0.03 eV lower.", "With r²SCAN+rVV10, VASP also relaxed the states that are stable or nearly so in a larger supercell, of 200 atoms whose images lie 12.5 Å apart, and corrected them likewise. That changed their energies by −0.01 eV at +2, −0.04 eV at +1, −0.05 eV at 0 and −0.13 eV at −1. HSE06 wasn't run in that cell, and its energies at those charges are given the same changes. Any other charge takes the change of the nearest one that was repeated.", "As the Fermi level rises through the gap, the defect's charge goes from +2 to +1, then 0, then −1. (+2/+1) lies 1.62 eV above the valence-band top and 3.90 eV below the conduction-band bottom. (+1/0) lies 3.95 eV above the valence-band top and 1.56 eV below the conduction-band bottom. (0/−1) lies 4.80 eV above the valence-band top and 0.71 eV below the conduction-band bottom.", "Counting from the valence-band top, the study from r²SCAN+rVV10's energies, in the same gap, has (+2/+1) at 1.46 eV; (+1/0) at 3.88 eV; (0/−1) at 4.73 eV.", "At a charge of +2, with two unpaired electrons and 76% of the atoms' spin on one Ti, it has 6 N at 2.27 Å and 6 B at 2.39 Å. At a charge of +1, with three unpaired electrons and 67% of the atoms' spin on one Ti, it has 6 N at 2.31 Å and 6 B at 2.37 Å. At a charge of 0, with two unpaired electrons and 68% of the atoms' spin on one Ti, it has 6 B at 2.25 to 2.35 Å and 6 N at 2.30 Å. At a charge of −1, with one unpaired electron and 75% of the atoms' spin on one Ti, it has 6 B at 2.26 Å and 6 N at 2.29 Å.", "The defect's own relaxation in HSE06 gained 0.05 eV at +4, 0.06 eV at +3, 0.01 eV at +2, 0.02 eV at +1, 0.03 eV at 0, 0.03 eV at −1 and 0.10 eV at −2.", "At a charge of +2 the defect can capture an electron from the conduction-band bottom, which frees 3.90 eV. The atoms then move, by 0.5 amu^½ Å in mass-weighted distance, and give 0.30 eV to phonons, so the emission peaks at 3.60 eV. Of that relaxation, 0.13 eV is the correction for the cell's size, mostly for the ions' polarisation beyond it. The motion and its forces are only those within the cell. By the forces that set off that motion, the phonons' mean energy is 133 meV, and so the Huang–Rhys factor is 2.3. That makes the band 0.47 eV wide at half its height in the cold, and 0.47 eV at 300 K. The two states' parabolas cross 10.7 eV up, which is the classical barrier to capture without light. Any error in HSE06's gap passes into these energies. Stiff modes rule the phonons' mean energy, so the Huang–Rhys factor is a lower bound. This isn't the light of a transition within Ti's own d or f shells, which wasn't calculated. This hybrid's light, as it's calculated here, wasn't checked against measurement.", "Each layer's mean position in its plane was held, since in a supercell one defect can make whole layers slide, as it couldn't in a large crystal. Where Ti has a partly filled d or f shell, its levels are less sure, since its starting structures and spins come from semilocal functionals, and a hybrid too can misplace such a shell.", "HSE06 often makes so wide a gap too narrow, by a few tenths of an eV or, in the widest, by over 2 eV, so levels may lie further from one edge or both than is given, and one just inside the true gap may be missed."], "on DD-RSH-CAM": ["Our DFT code then relaxed the perfect cell and eight of the defect's structures in DD-RSH-CAM, on the same lattice but without dispersion forces. The perfect cell's atoms hardly moved. The valence-band top is the perfect cell's highest level, moved by DD-RSH-CAM's step from its k-point to the true top, and the gap of 6.7 eV is DD-RSH-CAM's by our DFT code. DD-RSH-CAM's share of exact exchange falls from 100% at short range to 26% at long range, which is the inverse of the crystal's electronic permittivity, and is half way between at 0.3 Å.", "At each structure's end our DFT code searched for a lower electronic state, with the net spin free. The atoms were held in that search, so it can miss a state that is lower only once they have moved. At a charge of +4 it found a state 0.10 eV lower, with a net moment of 0.0 μB, which isn't counted, since a carrier is in a band or a wide orbital there, which gains too much by exchange with itself in so small a cell. At a charge of +2 the state that counts is that search's, with two unpaired electrons, and lies 0.07 eV below the state with two unpaired electrons from which the search began, which is part of its gain on relaxing. At a charge of −2 the state that counts is that search's, with opposed moments and no net spin, and lies 0.03 eV below the state with no net spin from which the search began, which is part of its gain on relaxing.", "With r²SCAN+rVV10, VASP also relaxed the states that are stable or nearly so in a larger supercell, of 200 atoms whose images lie 12.5 Å apart, and corrected them likewise. That changed their energies by −0.01 eV at +2, −0.04 eV at +1, −0.05 eV at 0 and −0.13 eV at −1. DD-RSH-CAM wasn't run in that cell, and its energies at those charges are given the same changes. Any other charge takes the change of the nearest one that was repeated.", "As the Fermi level rises through the gap, the defect's charge goes from +2 to +1, then 0, then −1. (+2/+1) lies 2.54 eV above the valence-band top and 4.19 eV below the conduction-band bottom. (+1/0) lies 4.94 eV above the valence-band top and 1.79 eV below the conduction-band bottom. (0/−1) lies 5.75 eV above the valence-band top and 0.98 eV below the conduction-band bottom.", "Counting from the valence-band top, the study from r²SCAN+rVV10's energies, in HSE06's gap of 5.5 eV, has (+2/+1) at 1.46 eV; (+1/0) at 3.88 eV; (0/−1) at 4.73 eV. That puts (+2/+1) 4.05 eV, (+1/0) 1.63 eV and (0/−1) 0.79 eV below HSE06's conduction-band bottom.", "At a charge of +2, with two unpaired electrons and 82% of the atoms' spin on one Ti, it has 6 N at 2.29 Å and 6 B at 2.42 Å. At a charge of +1, with three unpaired electrons and 69% of the atoms' spin on one Ti, it has 6 N at 2.30 Å and 6 B at 2.37 Å. At a charge of 0, with two unpaired electrons and 71% of the atoms' spin on one Ti, it has 6 B at 2.25 to 2.35 Å and 6 N at 2.30 Å. At a charge of −1, with one unpaired electron and 80% of the atoms' spin on one Ti, it has 6 B at 2.25 Å and 6 N at 2.28 Å.", "The defect's own relaxation in DD-RSH-CAM gained 0.15 eV at +4, 0.08 eV at +3, 0.08 eV at +2, 0.03 eV at +1, 0.04 eV at 0, 0.06 eV at −1 and 0.17 eV at −2.", "At a charge of +2 the defect can capture an electron from the conduction-band bottom, which frees 4.19 eV. The atoms then move, by 0.7 amu^½ Å in mass-weighted distance, and give 0.38 eV to phonons, so the emission peaks at 3.80 eV. Of that relaxation, 0.13 eV is the correction for the cell's size, mostly for the ions' polarisation beyond it. The motion and its forces are only those within the cell. By the forces that set off that motion, the phonons' mean energy is 127 meV, and so the Huang–Rhys factor is 3.0. That makes the band 0.52 eV wide at half its height in the cold, and 0.52 eV at 300 K. The two states' parabolas cross 9.5 eV up, which is the classical barrier to capture without light. Any error in DD-RSH-CAM's gap passes into these energies. Stiff modes rule the phonons' mean energy, so the Huang–Rhys factor is a lower bound. This isn't the light of a transition within Ti's own d or f shells, which wasn't calculated. This hybrid's light, as it's calculated here, wasn't checked against measurement.", "Each layer's mean position in its plane was held, since in a supercell one defect can make whole layers slide, as it couldn't in a large crystal. Where Ti has a partly filled d or f shell, its levels are less sure, since its starting structures and spins come from semilocal functionals, and a hybrid too can misplace such a shell."]}, "run_times": ["HSE06 single point, with a search for lower states, in our DFT code, 2 runs (96 to 97 atoms): 127 to 354 s each on 8 vCPUs (AMD EPYC).", "HSE06 relaxation, with a search for lower states, in our DFT code, 9 runs (96 to 97 atoms): 59 to 967 s each on 8 vCPUs (AMD EPYC).", "HSE06 band edges of the host in our DFT code (4 atoms): 4 s on 16 vCPUs (AMD EPYC).", "DD-RSH-CAM single point, with a search for lower states, in our DFT code, 2 runs (96 to 97 atoms): 214 to 527 s each on 8 vCPUs (AMD EPYC).", "DD-RSH-CAM relaxation, with a search for lower states, in our DFT code, 9 runs (96 to 97 atoms): 92 to 2,463 s each on 8 vCPUs (AMD EPYC).", "DD-RSH-CAM band edges of the host in our DFT code (4 atoms): 5 s on 16 vCPUs (AMD EPYC).", "HSE06 single point of a reference in our DFT code (2 atoms): 49 s on 8 vCPUs (Intel Xeon).", "r²SCAN+rVV10 single point, with a search for lower states, in our DFT code, 5 runs (96 to 97 atoms): 46 to 140 s each on 8 vCPUs (AMD EPYC).", "r²SCAN+rVV10 single point of a reference in our DFT code (2 atoms): 7 s on 8 vCPUs (AMD EPYC)."]}